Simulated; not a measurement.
{"formula": "Y2WO6", "space_group": "P2_12_12_1", "property": "refractive index and optical absorption", "method": {"name": "r²SCAN by independent particles, moved to HSE06's gap, without excitons, local fields, phonons or spin–orbit coupling", "program": "dft", "known_error": "In our tests on 54 crystals with direct gaps over 1.2 eV, it missed the refractive index measured below the gap by 3% on average, while Abbe numbers were about a quarter too high, and absorption near the edge was often only half the measured."}, "notes": ["If p, d or f levels of W form a band edge, spin–orbit coupling mixes them, which can brighten a weak or forbidden transition, though not one that parity forbids.", "The onsets share the error of HSE06's gap. In our tests on 35 oxides of early transition metals to which it gave over 4 eV, HSE06's gap was always wider than the measured one, mostly an edge of absorption, by 1.0 eV on average.", "Coordinates of k are in the reciprocal axes of the conventional cell.", "The remaining notes are on the crystal's structure and ground state.", "A real form can lie above another if it is made at high pressure or temperature. DFT can also misrank two forms, as r²SCAN puts rutile above anatase, and hcp Co above bcc.", "In a wide-gap oxide of Ti, V, Nb, Ta, Mo or W, the gap in r²SCAN is typically 0 to 15% below the measured edge of absorption, by our tests."], "caution": "Some of these results are doubtful; see the notes after them.", "values": {"refractive_index_at_long_wavelengths": 2.07, "electronic_permittivity": 4.27, "refractive_index_at_589_nm": 2.11, "refractive_index_at_589_nm_by_polarisation": {"along a": 2.14, "along b": 2.1, "along c": 2.11}, "birefringence_at_long_wavelengths": 0.034, "birefringence_at_589_nm": 0.038, "abbe_number": 31, "onset_of_direct_absorption_at_1_per_μm_eV": 5.02, "onset_above_band_gap_eV": 0.01, "onset_of_direct_absorption_at_10_per_μm_eV": 5.26, "direct_absorption_at_589_nm_per_μm": 0, "efficiency_of_an_ideal_solar_cell_0.5_μm_thick_by_direct_absorption_percent": 0.0}, "structure": {"cell": {"a": 5.22, "b": 9.049, "c": 9.905}, "sites": [["Y", "4a", 0.0196, 0.103, 0.4656], ["Y", "4a", 0.0369, 0.2195, 0.8719], ["W", "4a", 0.0392, 0.495, 0.3471], ["O", "4a", 0.0827, 0.8439, 0.0307], ["O", "4a", 0.1749, 0.9528, 0.2965], ["O", "4a", 0.1831, 0.6374, 0.8194], ["O", "4a", 0.1932, 0.6392, 0.2365], ["O", "4a", 0.2307, 0.1129, 0.0679], ["O", "4a", 0.2525, 0.4102, 0.9936]], "relaxed_in": "r²SCAN", "starting_structure": "a measured one from the Crystallography Open Database"}, "ground_state": {"method": "r²SCAN", "program": "dft", "energy_above_hull_meV_per_atom": 16, "magnetic_order": "none"}, "notes_on_the_results": {"notes": ["Every transition is moved up by 1.10 eV, which makes the least direct gap 5.02 eV, as in HSE06. That is also its band gap, to within 0.02 eV.", "The transition across r²SCAN's least direct gap, at the zone-boundary point k = (0, 0.5, 0.5), is weak: its Kane energy 2|p|²/m is 0.08 eV, as a mean over polarisations (0.25 along a, 0.00 along b and 0.00 along c). Several states lie at each end, and the Kane energy is summed over those at one end. The first transition at that point whose mean Kane energy is 1 eV or more lies 0.30 eV higher.", "The polarisations' onsets lie close together: their spread, from where one reaches 1 per μm to where all do, is 0.06 eV.", "Up to 12 eV, the mean ε₂, smoothed, has peaks of 6.5 at 6.1 eV and 5.8 at 11.2 eV.", "Spin–orbit coupling, which is left out, narrows the least direct gap by 0.08 eV, and may move the onsets by as much.", "The remaining notes are on the crystal's structure and ground state.", "The crystal lies 16 meV per atom above another structure of this formula, one from the Materials Project in space group P2/c."]}, "run_times": {"this_property": ["HSE06 single point with band energies (36 atoms, 12 k-points, bands at 3 k-points): 68 s on 16 vCPUs (AMD EPYC).", "r²SCAN single point with independent-particle optics, 2 runs (36 atoms, 54 k-points): 39 s (1 k-point for the optics, 120 empty bands) and 6.2 min (163 empty bands) on 16 vCPUs (AMD EPYC).", "Together these used 2.1 vCPU-hours."]}}